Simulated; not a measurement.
{"formula": "Sc3MgC4", "space_group": "Immm", "property": "relaxed structure and formation energy", "method": {"name": "r²SCAN", "program": "dft", "known_error": "On alloys and other crystals with few anions or none in our tests, it missed measured formation enthalpies by 0.05 eV per atom and volumes by 1.5% on average. Its competing phases and elements may have used any of our builds. Put on one zero, their energies agreed within 0.13 meV per atom in nine of ten, but about one magnetic run in fifty ended in another state."}, "notes": ["A learned potential took the relaxation's first steps, and DFT finished it. No distortion of lower symmetry was looked for, except any that an order of spins or orbitals brings, so the crystal may be unstable against one.", "The hull is built from a list of measured and predicted phases of these elements, in the same method. Most of those were relaxed by a learned potential and then loosely by DFT, which in a few left the potential's cell as it was.", "In our tests the cohesive energies of 22 transition metals missed by 0.4 eV per atom on average, and a compound carries its elements' errors in proportion.", "The states at the Fermi level are averaged over about 0.1 eV.", "A label such as Sc1 counts that element's sites, in the structure's order.", "The formation energy is relative to hcp Sc (ferromagnetic in r²SCAN, unlike the real metal; the moments lower that metal by about 40 meV per Sc atom), hcp Mg and graphite.", "Our list of phases has no other structure of this formula, so none was compared."], "structure": {"cell": {"a": 3.394, "b": 4.606, "c": 12.4}, "sites": [["Sc", "2a", 0, 0, 0], ["Sc", "4j", 0.5, 0, 0.3105], ["Mg", "2c", 0.5, 0.5, 0], ["C", "8l", 0, 0.3463, 0.3682]], "relaxed_in": "r²SCAN", "before_relaxation": {"source": "a calculated one from the Alexandria database", "space_group": "Immm", "cell": {"a": 3.401, "b": 4.625, "c": 12.443}, "sites": [["Sc", "2a", 0, 0, 0], ["Sc", "4j", 0.5, 0, 0.3105], ["Mg", "2c", 0.5, 0.5, 0], ["C", "8l", 0, 0.3463, 0.3683]]}}, "values": {"formation_energy_eV_per_atom": -0.455, "energy_above_hull_meV_per_atom": 30, "cohesive_energy_eV_per_atom": 5.99, "band_gap_eV": 0.0, "states_at_fermi_level_per_eV_per_atom": 0.24, "unenhanced_sommerfeld_coefficient_mJ_per_K2_per_mol_of_atoms": 0.56, "density_g_per_cm3": 3.55, "volume_Å3_per_atom": 12.12, "magnetic_order": "none", "dimensions_of_bonding": 3, "is_polar": false, "nearest_neighbours_Å": {"C–C": 1.42, "Mg–C": 2.28, "Sc–C": 2.33}, "neighbours": {"Sc1": "8 C at 2.46 Å, 4 Mg at 2.86 Å and 6 Sc (4 at 3.29 and 2 at 3.39 Å)", "Sc2": "6 C (2 at 2.33 and 4 at 2.44 Å), 2 Mg at 2.90 Å and 8 Sc (4 at 3.23, 2 at 3.29 and 2 at 3.39 Å)", "Mg": "4 C at 2.28 Å and 8 Sc (4 at 2.86 and 4 at 2.90 Å)", "C": "1 C at 1.42 Å, 1 Mg at 2.28 Å and 5 Sc (1 at 2.33, 2 at 2.44 and 2 at 2.46 Å)"}, "shortest_distances_of_other_pairs_Å": {"Mg–Mg": 3.39}, "lowest_mixture_of_other_formulas": [{"formula": "Sc3C4", "space_group": "P4/mnc", "share_of_atoms": 0.875, "formation_energy_eV_per_atom": -0.554, "structure_is_from": "the Materials Project"}, {"formula": "Mg", "share_of_atoms": 0.125}], "energy_above_that_mixture_meV_per_atom": 30}, "notes_on_the_results": {"notes": ["Through its 8 C, Sc1 shares faces with 2 Sc, edges with 8 Sc and 4 Mg, and corners with 8 Sc. Through its 6 C, Sc2 shares edges with 10 Sc and 2 Mg, and corners with 4 Sc (Sc–C–Sc 150°) and 2 Mg. Through its 4 C, Mg shares edges with 8 Sc, and corners with 4 Sc.", "The relaxed crystal is itself among the listed phases, one from Alexandria.", "No lower state came from starting with parallel spins."]}, "run_times": {"relaxation_and_ground_state": ["The learned potential PET-MAD, first guess at the structure, which DFT may not use (8 atoms): 19 s on 4 vCPUs (Intel Xeon).", "r²SCAN single point, 5 runs (8 atoms): from 4 s (432 k-points, light settings) to 33 s (432 k-points, spin-polarised, light settings) on 4 vCPUs, summing to 63 s.", "r²SCAN relaxation, 2 runs (8 atoms): 9 s (384 k-points, 6 steps) and 14 s (972 k-points, 4 steps) on 4 vCPUs (AMD EPYC 9R45).", "r²SCAN single point with band energies (8 atoms, 480 k-points, bands at 363 k-points): 8 s on 4 vCPUs (AMD EPYC 9R45).", "Together these used 7.5 vCPU-minutes."]}}